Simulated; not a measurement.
{"formula": "ZnSiAsP", "space_group": "I2_12_12_1", "property": "doping limits", "method": {"name": "r²SCAN supercells of the charged native defects, at one k-point, corrected for their size, and set against HSE06's band edges", "program": "VASP 6.6.1, with our DFT code for the band edges and the permittivity, and pydefect 0.10.1 for the correction", "known_error": "Where two crystals' limits differed by 0.75 eV or more, the one with the lower value had reached the higher measured carrier density in 26 of 26 p-type pairs, mostly against three oxides, and 36 of 47 n-type ones, and in wide gaps the limits can be too hopeful by 0.7 eV or more."}, "notes": ["A limit is the Fermi level at which the first of these native defects costs nothing, and says nothing of whether a dopant dissolves or is shallow.", "The remaining notes are on the crystal's structure and ground state.", "The gap in r²SCAN is typically 20 to 30% too narrow, by our tests."], "values": {"host_band_gap_eV": 1.81, "p_type_limit_above_valence_band_eV": -0.18, "n_type_limit_below_conduction_band_eV": 0.19, "growth_for_these_limits": "the best for each doping"}, "structure": {"cell": {"a": 5.471, "b": 5.509, "c": 10.694}, "sites": [["Zn", "4c", 0, 0.25, 0.1175], ["Si", "4c", 0, 0.25, 0.6213], ["As", "4a", 0.26, 0, 0.25], ["P", "4b", 0.25, 0.5197, 0]], "relaxed_in": "r²SCAN", "starting_structure": "a calculated one from the Materials Project"}, "ground_state": {"method": "r²SCAN", "program": "our DFT code", "energy_above_hull_meV_per_atom": 8, "magnetic_order": "none"}, "notes_on_the_results": {"notes": ["The limits are from vacancies of Zn, Si, As and P; interstitial Zn, Si, As and P; the antisites P on Zn, P on Si, As on Zn, As on Si, Zn on P, Zn on As, Si on Zn, Zn on Si, Si on P and Si on As. Net charges are in brackets, with any spin. With its electrons paired, each is taken at its usual charges, or, if it has none, at growing charges of both signs, up to one that is too great for it, and beyond 4 only as far as its ions' full charges lead. Unpaired electrons are tried where one of those states has a level for them. A listed state needn't be the defect's stable one anywhere in the gap, and at a high charge may include carriers that the host traps beside it. The supercell has 48 atoms, and its images lie 10.2 Å apart. There, at one mean-value k-point, away from Γ, VASP relaxed 122 defect structures with PBEsol, and then, with r²SCAN, each defect's best at each charge that it held. A relaxation stops, often at its first step in the second functional, once it is predicted to gain under 4 meV more in the first or 8 meV in the second, and that gain is counted. One that runs out of steps may have up to 50 meV left. The size correction (after Kumagai and Oba) uses a static permittivity of 11.9.", "Aligned by the mean electrostatic potential, HSE06's valence-band top lies 0.27 eV below r²SCAN's, and its conduction-band bottom 0.13 eV above r²SCAN's, whose gap is 1.41 eV with the supercell's settings. The chemical potentials are bounded by the crystal's competing phases, calculated in our DFT code with r²SCAN at 0 K. Any lower form of its own formula is ignored. These energies put the crystal 8 meV per atom above its competing phases of other formulas, which is within the functional's error, so it is taken as level with them, which narrows the chemical potentials' range or fixes them.", "p-type limit: −0.18 eV, counted from the valence-band top into the gap, and so inside the band. Only with the Fermi level there would Si on Zn (2+) cost nothing. By HSE06's edges that is too near the edge to tell whether p-type doping is hindered. This is with chemical potentials, counted from the elements at 0 K, of −0.22 eV for Zn, −0.45 eV for Si, −0.23 eV for As and −0.48 eV for P, in equilibrium with solid ZnSiAs₂ from the Materials Project, solid ZnSiP₂ from the Materials Project, solid Zn₃As₂ from the Materials Project and solid ZnAs₂ from the Materials Project.", "In that growth, with the Fermi level at the valence-band top, the formation energies, in the order in which the donors would pin it, are 0.35 eV for Si on Zn (2+), 0.39 eV for P on Si (+), 0.40 eV for As on Si (+), 0.95 eV for interstitial Zn (2+), 1.73 eV for As on Zn (3+), 1.98 eV for P on Zn (3+), 1.56 eV for As on Zn (2+, spin 1/2), 2.42 eV for Zn on As (3+), 2.49 eV for Zn on P (3+), 3.50 eV for interstitial Si (4+), 1.83 eV for Zn on As (2+, spin 1/2), 1.84 eV for Zn on P (2+, spin 1/2), 1.99 eV for P on Zn (2+, spin 1/2), 3.21 eV for interstitial As (3+), 3.26 eV for interstitial P (3+), 3.33 eV for interstitial Si (3+, spin 1/2), 2.81 eV for interstitial Si (2+), 1.45 eV for Zn on P (+), 3.00 eV for interstitial P (2+, spin 1/2), 1.51 eV for Si on Zn (+, spin 1/2), 1.51 eV for Zn on As (+), 3.06 eV for interstitial As (2+, spin 1/2), 1.84 eV for As on Zn (+), 2.02 eV for the As vacancy (+), 2.08 eV for the P vacancy (+), 2.18 eV for interstitial Zn (+, spin 1/2), 2.38 eV for P on Zn (+), 3.03 eV for interstitial P (+), 3.09 eV for interstitial As (+) and 4.05 eV for interstitial Si (+, spin 1/2). Where a defect costs more at a greater charge, by these energies it never takes that charge with the Fermi level in the gap. Si on Zn (2+) has 2 P at 2.33 Å and 2 As at 2.39 Å, where Zn had 2 P at 2.38 Å and 2 As at 2.44 Å.", "n-type limit: 0.19 eV, counted from the conduction-band bottom into the gap. With the Fermi level there, Zn on Si (2−) costs nothing. By HSE06's edges that is too near the edge to tell whether n-type doping is hindered. This is with chemical potentials, counted from the elements at 0 K, of −0.78 eV for Zn, −0.16 eV for Si, −0.09 eV for As and −0.34 eV for P, in equilibrium with solid ZnSiAs₂ from the Materials Project, solid ZnSiP₂ from the Materials Project, solid SiAs (structure by analogy) and solid SiAs₂ from the Materials Project. The limit depends on how stable solid SiAs really is, for which only a predicted structure was used.", "In that growth, with the Fermi level at the conduction-band bottom, the formation energies, in the order in which the acceptors would pin it, are −0.39 eV for Zn on Si (2−), −0.28 eV for the Zn vacancy (2−), 1.48 eV for the Si vacancy (4−), 0.46 eV for Si on P (−), 1.38 eV for the Si vacancy (3−, spin 1/2), 0.46 eV for Si on As (−), 3.40 eV for the P vacancy (4−, spin 1/2), 0.86 eV for Zn on Si (−, spin 1/2), 2.64 eV for the As vacancy (3−), 2.73 eV for the P vacancy (3−), 3.80 eV for the As vacancy (4−, spin 1/2), 3.28 eV for Zn on As (3−), 3.36 eV for Zn on P (3−), 2.25 eV for the As vacancy (2−, spin 1/2), 2.36 eV for the P vacancy (2−, spin 1/2), 2.55 eV for Zn on P (2−, spin 1/2), 2.72 eV for Zn on As (2−, spin 1/2), 4.78 eV for interstitial P (3−), 4.97 eV for interstitial As (3−), 2.04 eV for the As vacancy (−), 2.18 eV for the P vacancy (−), 4.36 eV for interstitial P (2−, spin 1/2), 4.64 eV for interstitial As (2−, spin 1/2), 2.40 eV for Zn on P (−), 2.58 eV for Zn on As (−), 2.91 eV for interstitial P (−) and 3.26 eV for interstitial As (−). Where a defect costs more at a greater charge, by these energies it never takes that charge with the Fermi level in the gap. Zn on Si (2−) has 2 P at 2.33 Å and 2 As at 2.41 Å, where Si had 2 P at 2.27 Å and 2 As at 2.35 Å.", "The P vacancy (3+), the P vacancy (2+), the As vacancy (3+), the As vacancy (2+), Zn on P (5+), Zn on P (4+), Zn on As (5+) and Zn on As (4+) are left out, since each doesn't hold that charge here, and takes electrons from the valence band or from distant atoms. Whether a defect holds a charge was tested only in PBEsol or r²SCAN, so a state that is left out might be held with the Fermi level between r²SCAN's band edge and HSE06's. The p-type limit lies beyond r²SCAN's own band edge, so such a state could pin the Fermi level sooner. A hole or an electron in a wide orbital that is made of a band's own states is taken to move with that band's edge from r²SCAN to HSE06. The formation energies above include that change, which is 0.55 eV for Zn on P (3+), 0.27 eV for Zn on P (2+, spin 1/2), 0.55 eV for Zn on As (3+), 0.27 eV for Zn on As (2+, spin 1/2), 0.13 eV for the As vacancy (4−, spin 1/2), 0.13 eV for interstitial As (2−, spin 1/2), 0.25 eV for Zn on P (3−) and 0.27 eV for Zn on Si (−, spin 1/2)."]}, "run_times": {"this_property": ["Our DFT code, r²SCAN single point (8 atoms, 72 k-points): 11 s on 4 vCPUs (Intel Xeon Platinum 8259CL).", "Our DFT code, HSE06 single point with band energies (8 atoms, 5×5×5 k-mesh, bands at 3 k-points): 69 s on 16 vCPUs (AMD EPYC).", "Our DFT code, r²SCAN single point with band energies (8 atoms, 128 k-points, bands at 4 k-points): 10 s on 4 vCPUs (AMD EPYC).", "Our DFT code, r²SCAN DFPT Γ-point phonons, permittivity and Born charges with their ground state (8 atoms, 128 k-points, 432-point k-mesh for the density and further k-points of its own for the field's response): 43 s on 16 vCPUs (AMD EPYC).", "pydefect, finite-size charge corrections, 181 runs: 2 to 4 s each on 4 vCPUs, summing to 6.7 min.", "Its runs, timed or not, include those on the perfect crystal, and any on an element, but not those behind its hull of competing phases."]}}